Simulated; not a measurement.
{"formula": "KAgZrTe3", "space_group": "P2_1/m", "property": "spin–orbit splittings at the band edges", "method": {"name": "r²SCAN with spin–orbit coupling", "program": "dft", "known_error": "In our tests on 11 semiconductors with no atom heavier than tellurium, r²SCAN's split-off energies were typically 5% under the measured ones (in Carrier and Wei, arXiv:cond-mat/0403409), while its gaps are usually too narrow, and its spin splittings have had only one test against measurement (Sakano et al., arXiv:1205.3005)."}, "notes": ["The bands, and so the gap, were made self-consistent with spin–orbit coupling, with no atom moved.", "The crystal has an inversion, which with time reversal keeps every level twofold, so no band's spins are split.", "Coordinates of k are in the reciprocal axes of the conventional cell.", "The remaining notes are on the crystal's structure and ground state.", "The ground state's two gaps alone don't show whether spin–orbit coupling has inverted the bands.", "r²SCAN+rVV10 puts Cu's and Ag's filled d levels too high, so such a compound's gap is typically 0.6 to 1.1 eV too narrow, and can close.", "With spin–orbit coupling a gap in r²SCAN+rVV10 is usually too narrow, unless the bands are inverted, so it needn't be nearer the real one than the gap without."], "caution": "Some of these results are doubtful; see the notes after them.", "values": {"r²SCAN_gap_without_the_coupling_eV": 0.28, "r²SCAN_gap_with_the_coupling_eV": 0.16, "valence_top_at": "Γ", "conduction_bottom_at": "zone-boundary point k = (0, 0, 0.5)", "valence_spin_splitting_meV": 0, "valence_spin_splitting_coefficient_α_eV_Å": 0, "conduction_spin_splitting_meV": 0, "conduction_spin_splitting_coefficient_α_eV_Å": 0}, "structure": {"cell": {"a": 8.611, "b": 4.209, "c": 10.765, "beta": 109.82}, "sites": [["K", "2e", 0.2405, 0.25, 0.2052], ["Ag", "2e", 0.4255, 0.25, 0.8999], ["Zr", "2e", 0.803, 0.25, 0.3317], ["Te", "2e", 0.4184, 0.25, 0.6407], ["Te", "2e", 0.7739, 0.25, 0.0603], ["Te", "2e", 0.9424, 0.25, 0.6268]], "relaxed_in": "r²SCAN+rVV10", "starting_structure": "a calculated one, made by putting other elements into a structure from the Materials Project or the Crystallography Open Database and relaxing it with the learned potential PET-OMat"}, "ground_state": {"method": "r²SCAN+rVV10", "program": "dft", "energy_above_hull_meV_per_atom": 0, "magnetic_order": "none"}, "notes_on_the_results": {"notes": ["In so narrow a gap the coupling may have inverted the bands, which this calculation doesn't check.", "Without the coupling, the valence edge at Γ has three levels within 519 meV. With it, the second pair of levels there lies 342 meV lower than the first, and the third 618 meV lower. The closest fit to one threefold level has a split-off energy of 276 meV. That doesn't count as a value, since levels so far apart may be unrelated, and fit by chance.", "Without the coupling, the conduction edge isn't a threefold level that lies clear of the other bands, so it gets no split-off energy."]}, "run_times": {"this_property": ["r²SCAN single point, 2 runs (12 atoms): 7 s (30 k-points) and 19 s (120 k-points) on 4 vCPUs.", "r²SCAN single point with band energies, 4 runs (12 atoms, 60 k-points): from 18 s (bands at 10 k-points) to 2.3 min (bands at 120 k-points) on 4 vCPUs, summing to 3.7 min.", "r²SCAN+SOC single point with band energies (12 atoms, 48 k-points, with a search for the band edges over many further k-points): 23 s on 16 vCPUs (Intel Xeon).", "Together these used 23 vCPU-minutes."]}}